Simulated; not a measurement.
{"formula": "BaCuSbSe3", "space_group": "Pbam", "property": "Mössbauer parameters", "of": {"nucleus": "121Sb"}, "method": {"name": "r²SCAN+rVV10", "program": "dft", "known_error": "In our tests its isomer shifts missed 16 measured ones by 0.5 mm/s on average, and its quadrupole couplings missed 83 measured ones of various elements, three of them Sb's, by 10% in the median."}, "notes": ["The parameters are for atoms at rest. Velocities are for the γ ray of 37.13 keV. The coupling is eQVzz, for the ground level's tabulated quadrupole moment Q of −543 mb (Stone, IAEA, INDC(NDS)-0833, 2021). A site's number counts its element's sites in the structure's order.", "The isomer shift is against InSb, from the density at the nucleus by a straight line that is fitted to the measured shifts of 16 sites. In our tests that line put InSb itself at +0.47 mm/s, and not at zero. How well it ranks similar crystals hasn't been tested.", "Spin–orbit coupling is left out, which can move the gradients at and beside Sb. In our tests it moved some heavy elements' by next to nothing, and Bi's in Bi₂Se₃ by over half.", "The remaining notes are on the crystal's structure and ground state.", "r²SCAN+rVV10 puts Cu's and Ag's filled d levels too high, so such a compound's gap is typically 0.6 to 1.1 eV too narrow, and can close."], "structure": {"cell": {"a": 12.059, "b": 12.92, "c": 8.613}, "sites": [["Ba", "4g", 0.006, 0.1648, 0], ["Ba", "4h", 0.1663, 0.5172, 0.5], ["Cu", "8i", 0.2302, 0.3275, 0.243], ["Sb", "4g", 0.1976, 0.5372, 0], ["Sb", "4h", -0.0027, 0.218, 0.5], ["Se", "4g", 0.2376, 0.7374, 0], ["Se", "4h", 0.2166, 0.7635, 0.5], ["Se", "8i", 0.027, 0.3491, 0.274], ["Se", "8i", 0.1617, 0.9919, 0.217]], "relaxed_in": "r²SCAN+rVV10", "starting_structure": "a guess, made by putting other elements into another crystal's structure, and relaxing or resizing it with learned potentials"}, "values": {"sites": {"Sb1": {"isomer_shift_mm_per_s": -3.93, "quadrupole_coupling_mm_per_s": 9.79, "Vzz_1e21_V_per_m2": -22.3, "asymmetry": 0.04, "Vzz_axis": "at 59° to its shortest bond (to Se)"}, "Sb2": {"isomer_shift_mm_per_s": -3.51, "quadrupole_coupling_mm_per_s": 9.9, "Vzz_1e21_V_per_m2": -22.6, "asymmetry": 0.09, "Vzz_axis": "at 57° to its shortest bond (to Se)"}}, "mean_isomer_shift_mm_per_s": -3.72}, "ground_state": {"method": "r²SCAN+rVV10", "program": "dft", "energy_above_hull_meV_per_atom": 0, "magnetic_order": "none"}, "notes_on_the_results": {"notes": ["By Löwdin's projections, Sb1's valence shell holds 1.80 s and 2.62 p electrons, of which the p orbital along the axis of Vzz holds 1.04 electrons, and the two across it 0.79 each on average; Sb2's valence shell holds 1.78 s and 2.63 p electrons, of which the p orbital along the axis of Vzz holds 1.05 electrons, and the two across it 0.79 each on average. These counts move charge from anions to cations, so they compare only between sites with like neighbours, and to about 0.03 electron. In our tests such counts followed large changes of a gradient, but not always those of about 10%. In a few test crystals an s electron was worth about −19 mm/s of shift, and a p electron +1."]}, "run_times": {"this_property": ["r²SCAN+rVV10 single point with electric field gradients (48 atoms, 45 k-points): 90 s on 16 vCPUs (Intel Xeon).", "r²SCAN+rVV10 single point (48 atoms, 45 k-points): 1.9 min on 16 vCPUs (Intel Xeon).", "Together these used 55 vCPU-minutes."]}}